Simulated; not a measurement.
{"material": "amorphous Tm₀.₈Ta₀.₂O₁.₇ on 4H-SiC", "family": "amorphous insulators on GaN and silicon carbide", "design": {"channel": "4H-SiC", "host": "Tm", "guest": "Ta", "share": 0.2, "nitrogen": 0}, "what": "one periodic stack of amorphous Tm₀.₈Ta₀.₂O₁.₇ and 4H-SiC(0001), with two interfaces", "formula": "Ta7Tm27C120H24O70Si120", "method": "Quenched from the melt with the learned potential PET-MAD, and partly relaxed in r²SCAN (our DFT code) with the channel's inner planes held. The barriers use this stack's line-up, HSE06 edges for the channel, and dielectric-dependent PBE0 edges for the vibrating glass. The channel is two mirrored halves, whose backs are capped with hydrogen and face each other across a gap.", "check_against_measurements": {"summary": "Barriers for holes were compared with 18 photoemission values from three groups, mostly of simple oxides on GaN. A change of insulator within one group's values was 0.63 eV off, against 1.03 eV for predicting no change, but among the metal oxides alone it was hardly better than predicting no change. Barriers for electrons failed the same check (1.6 eV off, no better than no change), and oxynitrides, the interface's own dipole and the other properties are unchecked.", "properties": {"barrier for holes": {"bar": "missed, with an error in a change of 0.63 eV, where 0.5 was allowed and predicting no change gives 1.03", "least_change_taken_as_resolved": "0.65 eV"}}, "failed": {"barrier for electrons": "an error in a change of 1.63 eV, against a bar of 0.50 and 1.60 for predicting no change"}}, "known_limit": "Against 12 measured cases on GaN and SiC, ten of this method's conduction edges were within about 0.8 eV, as often high as low. MgO's was about 3 eV too low, and that of an oxide of Al and Ti 1.5 eV too high. So a change in the barrier for electrons between insulators was no better than predicting none. Where our DFT code holds a lanthanide's 4f shell in the core, it uses pslibrary's PAW files with an added f projector. That projector was set by agreement with VASP, so a repeat in VASP isn't wholly independent.", "caveats": ["The learned potential treated Tm as Lu. DFT has Tm with its 4f shell in the core, so the edges leave out any 4f levels.", "By our own rule, a cell is partly crystallised if its cations' strongest Bragg peak is over half a perfect crystal's. Glassy ones have 0.15 to 0.4 of it, and some lie between.", "The hybrid's gaps of these glasses can miss those of real films by about 2 eV either way. Silica's is 9.9 eV against a measured 8.9 (Afanas'ev and Stesmans, 2000), and MgO's barriers on GaN are 2.3 eV for holes and 0.1 for electrons, against a measured 1.2 and 2.8 (Supardan and colleagues, 2019)."], "quench_ps": 13.8, "partly_crystallised": false, "strongest_bragg_peak_of_the_cations": 0.458, "barriers_ev": {"electrons": 0.118, "holes": 2.595}, "r2scan_gap_at_one_k_point_ev": 2.391, "largest_force_left_ev_angstrom": 0.071, "structure_from_learned_potential": {"lattice_angstrom": [[9.228, 5.328, 0.0], [-9.228, 5.328, 0.0], [0.0, 0.0, 44.181]], "sites_fractional": [["Si", 0.9949, 0.4998, 0.6217], ["Si", 0.1672, 0.834, 0.6204], ["Si", 0.0011, 0.0017, 0.621], ["Si", 0.1608, 0.3319, 0.6208], ["Si", 0.3288, 0.6619, 0.6184], ["Si", 0.3322, 0.1696, 0.6197], ["Si", 0.4945, 0.4989, 0.6205], ["Si", 0.6614, 0.8305, 0.6194], ["Si", 0.5003, 0.0018, 0.6207], ["Si", 0.664, 0.3308, 0.622], ["Si", 0.8312, 0.6662, 0.6227], ["Si", 0.8298, 0.1664, 0.6193], ["C", 0.1632, 0.6654, 0.6061], ["C", 0.3334, 0.0015, 0.6065], ["C", 0.1649, 0.1675, 0.6058], ["C", 0.3296, 0.4968, 0.6052], ["C", 0.4965, 0.8331, 0.606], ["C", 0.5001, 0.3352, 0.6066], ["C", 0.6643, 0.6649, 0.6067], ["C", 0.8308, 0.9983, 0.6065], ["C", 0.6637, 0.1665, 0.6057], ["C", 0.8292, 0.4996, 0.6072], ["C", 0.9985, 0.8321, 0.6071], ["C", 0.9963, 0.334, 0.6064], ["Si", 0.1655, 0.6662, 0.5634], ["Si", 0.3334, 0.0003, 0.5635], ["Si", 0.1663, 0.1668, 0.5634], ["Si", 0.3326, 0.4989, 0.563], ["Si", 0.4995, 0.8337, 0.5632], ["Si", 0.5004, 0.3341, 0.5636], ["Si", 0.6665, 0.666, 0.5636], ["Si", 0.833, 0.9996, 0.5635], ["Si", 0.666, 0.1669, 0.5633], ["Si", 0.8325, 0.5, 0.5641], ["Si", 0.9995, 0.8327, 0.5639], ["Si", 0.9994, 0.3338, 0.5636], ["C", 0.1667, 0.5, 0.5492], ["C", 0.3333, 0.8333, 0.5492], ["C", 0.1667, 1.0, 0.5492], ["C", 0.3333, 0.3333, 0.5492], ["C", 0.5, 0.6667, 0.5492], ["C", 0.5, 0.1667, 0.5492], ["C", 0.6667, 0.5, 0.5492], ["C", 0.8333, 0.8333, 0.5492], ["C", 0.6667, 1.0, 0.5492], ["C", 0.8333, 0.3333, 0.5492], ["C", 0.0, 0.6667, 0.5492], ["C", 0.0, 0.1667, 0.5492], ["Si", 0.1667, 0.5, 0.5063], ["Si", 0.3333, 0.8333, 0.5063], ["Si", 0.1667, 1.0, 0.5063], ["Si", 0.3333, 0.3333, 0.5063], ["Si", 0.5, 0.6667, 0.5063], ["Si", 0.5, 0.1667, 0.5063], ["Si", 0.6667, 0.5, 0.5063], ["Si", 0.8333, 0.8333, 0.5063], ["Si", 0.6667, 1.0, 0.5063], ["Si", 0.8333, 0.3333, 0.5063], ["Si", 0.0, 0.6667, 0.5063], ["Si", 0.0, 0.1667, 0.5063], ["C", 0.1667, 0.6667, 0.492], ["C", 0.3333, 0.0, 0.492], ["C", 0.1667, 0.1667, 0.492], ["C", 0.3333, 0.5, 0.492], ["C", 0.5, 0.8333, 0.492], ["C", 0.5, 0.3333, 0.492], ["C", 0.6667, 0.6667, 0.492], ["C", 0.8333, 0.0, 0.492], ["C", 0.6667, 0.1667, 0.492], ["C", 0.8333, 0.5, 0.492], ["C", 0.0, 0.8333, 0.492], ["C", 0.0, 0.3333, 0.492], ["Si", 0.1667, 0.6667, 0.4493], ["Si", 0.3333, 0.0, 0.4493], ["Si", 0.1667, 0.1667, 0.4493], ["Si", 0.3333, 0.5, 0.4493], ["Si", 0.5, 0.8333, 0.4493], ["Si", 0.5, 0.3333, 0.4493], ["Si", 0.6667, 0.6667, 0.4493], ["Si", 0.8333, 0.0, 0.4493], ["Si", 0.6667, 0.1667, 0.4493], ["Si", 0.8333, 0.5, 0.4493], ["Si", 0.0, 0.8333, 0.4493], ["Si", 0.0, 0.3333, 0.4493], ["C", 1.0, 0.5, 0.4352], ["C", 0.1667, 0.8333, 0.4352], ["C", 0.0, 0.0, 0.4352], ["C", 0.1667, 0.3333, 0.4352], ["C", 0.3333, 0.6667, 0.4352], ["C", 0.3333, 0.1667, 0.4352], ["C", 0.5, 0.5, 0.4352], ["C", 0.6667, 0.8333, 0.4352], ["C", 0.5, 1.0, 0.4352], ["C", 0.6667, 0.3333, 0.4352], ["C", 0.8333, 0.6667, 0.4352], ["C", 0.8333, 0.1667, 0.4352], ["Si", 1.0, 0.5, 0.3923], ["Si", 0.1667, 0.8333, 0.3923], ["Si", 0.0, 0.0, 0.3923], ["Si", 0.1667, 0.3333, 0.3923], ["Si", 0.3333, 0.6667, 0.3923], ["Si", 0.3333, 0.1667, 0.3923], ["Si", 0.5, 0.5, 0.3923], ["Si", 0.6667, 0.8333, 0.3923], ["Si", 0.5, 1.0, 0.3923], ["Si", 0.6667, 0.3333, 0.3923], ["Si", 0.8333, 0.6667, 0.3923], ["Si", 0.8333, 0.1667, 0.3923], ["C", 0.1667, 0.6667, 0.378], ["C", 0.3333, 0.0, 0.378], ["C", 0.1667, 0.1667, 0.378], ["C", 0.3333, 0.5, 0.378], ["C", 0.5, 0.8333, 0.378], ["C", 0.5, 0.3333, 0.378], ["C", 0.6667, 0.6667, 0.378], ["C", 0.8333, 0.0, 0.378], ["C", 0.6667, 0.1667, 0.378], ["C", 0.8333, 0.5, 0.378], ["C", 0.0, 0.8333, 0.378], ["C", 0.0, 0.3333, 0.378], ["H", 0.1667, 0.6667, 0.3538], ["H", 0.3333, 0.0, 0.3538], ["H", 0.1667, 0.1667, 0.3538], ["H", 0.3333, 0.5, 0.3538], ["H", 0.5, 0.8333, 0.3538], ["H", 0.5, 0.3333, 0.3538], ["H", 0.6667, 0.6667, 0.3538], ["H", 0.8333, 0.0, 0.3538], ["H", 0.6667, 0.1667, 0.3538], ["H", 0.8333, 0.5, 0.3538], ["H", 0.0, 0.8333, 0.3538], ["H", 0.0, 0.3333, 0.3538], ["Si", 0.9982, 0.5029, 0.0011], ["Si", 0.1644, 0.8346, 0.9992], ["Si", 0.0045, 0.0078, 0.0009], ["Si", 0.1691, 0.3339, 0.9989], ["Si", 0.3243, 0.6617, 0.9993], ["Si", 0.3332, 0.1666, 0.9985], ["Si", 0.4996, 0.506, 0.9989], ["Si", 0.6675, 0.8387, 0.0006], ["Si", 0.5012, 0.0032, 0.9995], ["Si", 0.6646, 0.336, 0.9991], ["Si", 0.8342, 0.6742, 0.0013], ["Si", 0.8375, 0.1716, 0.9989], ["C", 0.1641, 0.6684, 0.0144], ["C", 0.3336, 0.0014, 0.0136], ["C", 0.1714, 0.1711, 0.0143], ["C", 0.3331, 0.5014, 0.014], ["C", 0.4959, 0.8325, 0.0129], ["C", 0.4994, 0.3365, 0.0127], ["C", 0.6659, 0.6703, 0.0143], ["C", 0.8342, 0.0044, 0.0145], ["C", 0.6683, 0.1709, 0.0133], ["C", 0.8303, 0.5024, 0.0137], ["C", 0.0009, 0.8374, 0.0148], ["C", 0.0026, 0.3369, 0.0138], ["Si", 0.1665, 0.667, 0.057], ["Si", 0.3332, 0.0003, 0.0566], ["Si", 0.168, 0.1677, 0.0569], ["Si", 0.3332, 0.5, 0.0567], ["Si", 0.4988, 0.8329, 0.0565], ["Si", 0.4996, 0.3337, 0.0564], ["Si", 0.6663, 0.6672, 0.0571], ["Si", 0.8334, 0.001, 0.057], ["Si", 0.667, 0.1676, 0.0565], ["Si", 0.8324, 0.5, 0.057], ["Si", 0.0004, 0.8341, 0.0572], ["Si", 0.0007, 0.3337, 0.0567], ["C", 0.1667, 0.5, 0.0711], ["C", 0.3333, 0.8333, 0.0711], ["C", 0.1667, 1.0, 0.0711], ["C", 0.3333, 0.3333, 0.0711], ["C", 0.5, 0.6667, 0.0711], ["C", 0.5, 0.1667, 0.0711], ["C", 0.6667, 0.5, 0.0711], ["C", 0.8333, 0.8333, 0.0711], ["C", 0.6667, 1.0, 0.0711], ["C", 0.8333, 0.3333, 0.0711], ["C", 0.0, 0.6667, 0.0711], ["C", 0.0, 0.1667, 0.0711], ["Si", 0.1667, 0.5, 0.114], ["Si", 0.3333, 0.8333, 0.114], ["Si", 0.1667, 1.0, 0.114], ["Si", 0.3333, 0.3333, 0.114], ["Si", 0.5, 0.6667, 0.114], ["Si", 0.5, 0.1667, 0.114], ["Si", 0.6667, 0.5, 0.114], ["Si", 0.8333, 0.8333, 0.114], ["Si", 0.6667, 1.0, 0.114], ["Si", 0.8333, 0.3333, 0.114], ["Si", 0.0, 0.6667, 0.114], ["Si", 0.0, 0.1667, 0.114], ["C", 0.1667, 0.6667, 0.1283], ["C", 0.3333, 0.0, 0.1283], ["C", 0.1667, 0.1667, 0.1283], ["C", 0.3333, 0.5, 0.1283], ["C", 0.5, 0.8333, 0.1283], ["C", 0.5, 0.3333, 0.1283], ["C", 0.6667, 0.6667, 0.1283], ["C", 0.8333, 0.0, 0.1283], ["C", 0.6667, 0.1667, 0.1283], ["C", 0.8333, 0.5, 0.1283], ["C", 0.0, 0.8333, 0.1283], ["C", 0.0, 0.3333, 0.1283], ["Si", 0.1667, 0.6667, 0.171], ["Si", 0.3333, 0.0, 0.171], ["Si", 0.1667, 0.1667, 0.171], ["Si", 0.3333, 0.5, 0.171], ["Si", 0.5, 0.8333, 0.171], ["Si", 0.5, 0.3333, 0.171], ["Si", 0.6667, 0.6667, 0.171], ["Si", 0.8333, 0.0, 0.171], ["Si", 0.6667, 0.1667, 0.171], ["Si", 0.8333, 0.5, 0.171], ["Si", 0.0, 0.8333, 0.171], ["Si", 0.0, 0.3333, 0.171], ["C", 1.0, 0.5, 0.1851], ["C", 0.1667, 0.8333, 0.1851], ["C", 0.0, 0.0, 0.1851], ["C", 0.1667, 0.3333, 0.1851], ["C", 0.3333, 0.6667, 0.1851], ["C", 0.3333, 0.1667, 0.1851], ["C", 0.5, 0.5, 0.1851], ["C", 0.6667, 0.8333, 0.1851], ["C", 0.5, 1.0, 0.1851], ["C", 0.6667, 0.3333, 0.1851], ["C", 0.8333, 0.6667, 0.1851], ["C", 0.8333, 0.1667, 0.1851], ["Si", 1.0, 0.5, 0.228], ["Si", 0.1667, 0.8333, 0.228], ["Si", 0.0, 0.0, 0.228], ["Si", 0.1667, 0.3333, 0.228], ["Si", 0.3333, 0.6667, 0.228], ["Si", 0.3333, 0.1667, 0.228], ["Si", 0.5, 0.5, 0.228], ["Si", 0.6667, 0.8333, 0.228], ["Si", 0.5, 1.0, 0.228], ["Si", 0.6667, 0.3333, 0.228], ["Si", 0.8333, 0.6667, 0.228], ["Si", 0.8333, 0.1667, 0.228], ["C", 0.1667, 0.6667, 0.2422], ["C", 0.3333, 0.0, 0.2422], ["C", 0.1667, 0.1667, 0.2422], ["C", 0.3333, 0.5, 0.2422], ["C", 0.5, 0.8333, 0.2422], ["C", 0.5, 0.3333, 0.2422], ["C", 0.6667, 0.6667, 0.2422], ["C", 0.8333, 0.0, 0.2422], ["C", 0.6667, 0.1667, 0.2422], ["C", 0.8333, 0.5, 0.2422], ["C", 0.0, 0.8333, 0.2422], ["C", 0.0, 0.3333, 0.2422], ["H", 0.1667, 0.6667, 0.2665], ["H", 0.3333, 0.0, 0.2665], ["H", 0.1667, 0.1667, 0.2665], ["H", 0.3333, 0.5, 0.2665], ["H", 0.5, 0.8333, 0.2665], ["H", 0.5, 0.3333, 0.2665], ["H", 0.6667, 0.6667, 0.2665], ["H", 0.8333, 0.0, 0.2665], ["H", 0.6667, 0.1667, 0.2665], ["H", 0.8333, 0.5, 0.2665], ["H", 0.0, 0.8333, 0.2665], ["H", 0.0, 0.3333, 0.2665], ["O", 0.1834, 0.8385, 0.6576], ["Tm", 0.925, 0.8944, 0.8056], ["Tm", 0.7863, 0.9676, 0.8702], ["O", 0.8427, 0.18, 0.9621], ["Tm", 0.0699, 0.0793, 0.7433], ["O", 0.6437, 0.8134, 0.6569], ["O", 0.4997, 0.9998, 0.7785], ["O", 0.1746, 0.5591, 0.7559], ["O", 0.4895, 0.4796, 0.7751], ["Tm", 0.1121, 0.4521, 0.9353], ["O", 0.7125, 0.0974, 0.8882], ["O", 0.4134, 0.8377, 0.9112], ["O", 0.4767, 0.5009, 0.6582], ["O", 0.4417, 0.6943, 0.7676], ["Tm", 0.5931, 0.1607, 0.8601], ["Tm", 0.8374, 0.5287, 0.9344], ["O", 0.9847, 0.5678, 0.7187], ["Tm", 0.8396, 0.863, 0.6866], ["O", 0.5073, 0.181, 0.9055], ["O", 0.3779, 0.5092, 0.7147], ["O", 0.4126, 0.7707, 0.7038], ["Tm", 0.3178, 0.009, 0.8041], ["O", 0.2133, 0.7917, 0.7843], ["Tm", 0.6261, 0.2329, 0.7563], ["O", 0.6747, 0.4419, 0.7365], ["O", 0.9927, 0.5115, 0.6585], ["O", 0.6711, 0.8416, 0.9632], ["O", 0.8457, 0.6568, 0.7856], ["O", 0.6476, 0.6926, 0.7082], ["Ta", 0.8992, 0.1967, 0.8102], ["O", 0.1519, 0.5137, 0.8855], ["Tm", 0.3783, 0.8401, 0.7466], ["O", 0.0024, 0.0021, 0.6574], ["O", 0.7122, 0.0871, 0.8251], ["O", 0.7858, 0.2771, 0.7126], ["O", 0.5066, 0.4872, 0.8434], ["Ta", 0.0221, 0.8248, 0.8709], ["O", 0.658, 0.5154, 0.9042], ["O", 0.9487, 0.6353, 0.8941], ["O", 0.886, 0.3773, 0.9086], ["O", 0.4216, 0.5485, 0.8942], ["Tm", 0.6471, 0.4654, 0.8114], ["Ta", 0.4863, 0.664, 0.6855], ["O", 0.9634, 0.9366, 0.8937], ["Tm", 0.6847, 0.1618, 0.932], ["O", 0.0122, 0.0209, 0.9647], ["Tm", 0.3259, 0.9673, 0.9329], ["Tm", 0.4878, 0.7121, 0.9335], ["O", 0.3273, 0.6601, 0.8317], ["O", 0.2234, 0.4169, 0.7999], ["O", 0.1091, 0.9253, 0.8357], ["O", 0.1209, 0.979, 0.777], ["Tm", 0.8603, 0.8673, 0.9387], ["O", 0.328, 0.6499, 0.6553], ["Tm", 0.3273, 0.0215, 0.6885], ["Ta", 0.6802, 0.1041, 0.6891], ["O", 0.162, 0.8335, 0.9626], ["Tm", 0.285, 0.4653, 0.8503], ["O", 0.8255, 0.6679, 0.6603], ["Tm", 0.6824, 0.664, 0.7546], ["Ta", 0.3203, 0.4849, 0.7617], ["O", 0.6633, 0.3209, 0.659], ["Tm", 0.3026, 0.7763, 0.8705], ["Tm", 0.9859, 0.3772, 0.7381], ["O", 0.5992, 0.7864, 0.8521], ["O", 0.7493, 0.998, 0.7073], ["O", 0.5099, 0.0108, 0.6584], ["O", 0.5104, 0.0114, 0.9622], ["O", 0.6854, 0.7893, 0.9051], ["O", 0.0679, 0.6563, 0.8458], ["O", 0.7111, 0.8201, 0.7899], ["O", 0.2108, 0.8408, 0.7194], ["Tm", 0.2911, 0.3124, 0.6875], ["O", 0.5271, 0.245, 0.8011], ["O", 0.1555, 0.3301, 0.6573], ["Tm", 0.1682, 0.6695, 0.686], ["O", 0.9357, 0.1058, 0.7782], ["O", 0.418, 0.9641, 0.8422], ["O", 0.9906, 0.508, 0.9636], ["O", 0.3009, 0.6377, 0.9621], ["O", 0.9196, 0.8493, 0.7309], ["Tm", 0.5433, 0.8469, 0.8086], ["O", 0.1516, 0.3129, 0.7385], ["O", 0.8128, 0.1587, 0.6561], ["O", 0.9519, 0.0821, 0.8362], ["O", 0.2441, 0.1306, 0.7142], ["O", 0.8128, 0.7239, 0.8524], ["O", 0.765, 0.3948, 0.8495], ["O", 0.3373, 0.1793, 0.6565], ["O", 0.662, 0.3419, 0.9598], ["O", 0.3428, 0.164, 0.961], ["Ta", 0.6177, 0.6292, 0.8751], ["O", 0.8373, 0.6856, 0.9635], ["Tm", 0.7839, 0.4803, 0.6928], ["Tm", 0.478, 0.3431, 0.932], ["Tm", 0.0349, 0.751, 0.7515], ["O", 0.1988, 0.8868, 0.8915], ["O", 0.5008, 0.515, 0.9615], ["O", 0.8587, 0.3157, 0.7787], ["Ta", 0.9514, 0.4777, 0.8693], ["Tm", 0.1395, 0.5844, 0.804], ["O", 0.1721, 0.3351, 0.9619], ["O", 0.5159, 0.0737, 0.7175], ["O", 0.0106, 0.3779, 0.836]]}, "structure_after_r2scan": {"lattice_angstrom": [[9.228, 5.328, 0.0], [-9.228, 5.328, 0.0], [0.0, 0.0, 44.181]], "sites_fractional": [["Si", 0.9948, 0.4976, 0.6215], ["Si", 0.1682, 0.8325, 0.6205], ["Si", 0.0022, 0.0007, 0.6212], ["Si", 0.1612, 0.3305, 0.6208], ["Si", 0.3302, 0.6599, 0.6183], ["Si", 0.3324, 0.1673, 0.6198], ["Si", 0.4943, 0.4957, 0.6201], ["Si", 0.6624, 0.8286, 0.6194], ["Si", 0.5021, 0.0003, 0.6206], ["Si", 0.664, 0.3293, 0.6217], ["Si", 0.8319, 0.6638, 0.6223], ["Si", 0.8306, 0.1649, 0.6192], ["C", 0.1641, 0.6638, 0.6064], ["C", 0.3344, 0.9999, 0.6067], ["C", 0.1654, 0.1661, 0.606], ["C", 0.3299, 0.495, 0.6051], ["C", 0.4976, 0.8315, 0.6062], ["C", 0.4998, 0.3327, 0.6065], ["C", 0.6646, 0.663, 0.6069], ["C", 0.8316, 0.9969, 0.6067], ["C", 0.6649, 0.1652, 0.6057], ["C", 0.8298, 0.4979, 0.607], ["C", 0.9994, 0.8311, 0.6074], ["C", 0.9967, 0.3324, 0.6065], ["Si", 0.1656, 0.6658, 0.5635], ["Si", 0.3337, 0.0, 0.5636], ["Si", 0.1664, 0.1666, 0.5635], ["Si", 0.3325, 0.4984, 0.563], ["Si", 0.4997, 0.8334, 0.5632], ["Si", 0.5002, 0.3336, 0.5636], ["Si", 0.6665, 0.6656, 0.5636], ["Si", 0.8331, 0.9992, 0.5636], ["Si", 0.6661, 0.1666, 0.5633], ["Si", 0.8326, 0.4996, 0.564], ["Si", 0.9998, 0.8326, 0.564], ["Si", 0.9994, 0.3334, 0.5636], ["C", 0.1667, 0.5, 0.5492], ["C", 0.3333, 0.8333, 0.5492], ["C", 0.1667, 1.0, 0.5492], ["C", 0.3333, 0.3333, 0.5492], ["C", 0.5, 0.6667, 0.5492], ["C", 0.5, 0.1667, 0.5492], ["C", 0.6667, 0.5, 0.5492], ["C", 0.8333, 0.8333, 0.5492], ["C", 0.6667, 1.0, 0.5492], ["C", 0.8333, 0.3333, 0.5492], ["C", 0.0, 0.6667, 0.5492], ["C", 0.0, 0.1667, 0.5492], ["Si", 0.1667, 0.5, 0.5063], ["Si", 0.3333, 0.8333, 0.5063], ["Si", 0.1667, 1.0, 0.5063], ["Si", 0.3333, 0.3333, 0.5063], ["Si", 0.5, 0.6667, 0.5063], ["Si", 0.5, 0.1667, 0.5063], ["Si", 0.6667, 0.5, 0.5063], ["Si", 0.8333, 0.8333, 0.5063], ["Si", 0.6667, 1.0, 0.5063], ["Si", 0.8333, 0.3333, 0.5063], ["Si", 0.0, 0.6667, 0.5063], ["Si", 0.0, 0.1667, 0.5063], ["C", 0.1667, 0.6667, 0.492], ["C", 0.3333, 0.0, 0.492], ["C", 0.1667, 0.1667, 0.492], ["C", 0.3333, 0.5, 0.492], ["C", 0.5, 0.8333, 0.492], ["C", 0.5, 0.3333, 0.492], ["C", 0.6667, 0.6667, 0.492], ["C", 0.8333, 0.0, 0.492], ["C", 0.6667, 0.1667, 0.492], ["C", 0.8333, 0.5, 0.492], ["C", 0.0, 0.8333, 0.492], ["C", 0.0, 0.3333, 0.492], ["Si", 0.1667, 0.6667, 0.4493], ["Si", 0.3333, 0.0, 0.4493], ["Si", 0.1667, 0.1667, 0.4493], ["Si", 0.3333, 0.5, 0.4493], ["Si", 0.5, 0.8333, 0.4493], ["Si", 0.5, 0.3333, 0.4493], ["Si", 0.6667, 0.6667, 0.4493], ["Si", 0.8333, 0.0, 0.4493], ["Si", 0.6667, 0.1667, 0.4493], ["Si", 0.8333, 0.5, 0.4493], ["Si", 0.0, 0.8333, 0.4493], ["Si", 0.0, 0.3333, 0.4493], ["C", 1.0, 0.5, 0.4352], ["C", 0.1667, 0.8333, 0.4352], ["C", 0.0, 0.0, 0.4352], ["C", 0.1667, 0.3333, 0.4352], ["C", 0.3333, 0.6667, 0.4352], ["C", 0.3333, 0.1667, 0.4352], ["C", 0.5, 0.5, 0.4352], ["C", 0.6667, 0.8333, 0.4352], ["C", 0.5, 1.0, 0.4352], ["C", 0.6667, 0.3333, 0.4352], ["C", 0.8333, 0.6667, 0.4352], ["C", 0.8333, 0.1667, 0.4352], ["Si", 1.0, 0.5, 0.3923], ["Si", 0.1667, 0.8333, 0.3923], ["Si", 0.0, 0.0, 0.3923], ["Si", 0.1667, 0.3333, 0.3923], ["Si", 0.3333, 0.6667, 0.3923], ["Si", 0.3333, 0.1667, 0.3923], ["Si", 0.5, 0.5, 0.3923], ["Si", 0.6667, 0.8333, 0.3923], ["Si", 0.5, 1.0, 0.3923], ["Si", 0.6667, 0.3333, 0.3923], ["Si", 0.8333, 0.6667, 0.3923], ["Si", 0.8333, 0.1667, 0.3923], ["C", 0.1667, 0.6667, 0.378], ["C", 0.3333, 0.0, 0.378], ["C", 0.1667, 0.1667, 0.378], ["C", 0.3333, 0.5, 0.378], ["C", 0.5, 0.8333, 0.378], ["C", 0.5, 0.3333, 0.378], ["C", 0.6667, 0.6667, 0.378], ["C", 0.8333, 0.0, 0.378], ["C", 0.6667, 0.1667, 0.378], ["C", 0.8333, 0.5, 0.378], ["C", 0.0, 0.8333, 0.378], ["C", 0.0, 0.3333, 0.378], ["H", 0.1667, 0.6667, 0.3538], ["H", 0.3333, 0.0, 0.3538], ["H", 0.1667, 0.1667, 0.3538], ["H", 0.3333, 0.5, 0.3538], ["H", 0.5, 0.8333, 0.3538], ["H", 0.5, 0.3333, 0.3538], ["H", 0.6667, 0.6667, 0.3538], ["H", 0.8333, 0.0, 0.3538], ["H", 0.6667, 0.1667, 0.3538], ["H", 0.8333, 0.5, 0.3538], ["H", 0.0, 0.8333, 0.3538], ["H", 0.0, 0.3333, 0.3538], ["Si", 0.0005, 0.5018, 0.0014], ["Si", 0.166, 0.8335, 0.9993], ["Si", 0.0055, 0.0065, 0.0011], ["Si", 0.1703, 0.3326, 0.9992], ["Si", 0.3265, 0.6611, 0.9997], ["Si", 0.334, 0.1649, 0.9984], ["Si", 0.5009, 0.5045, 0.9992], ["Si", 0.67, 0.8375, 0.0007], ["Si", 0.5029, 0.0018, 0.9996], ["Si", 0.666, 0.3344, 0.9991], ["Si", 0.8358, 0.6723, 0.0015], ["Si", 0.8388, 0.1701, 0.9993], ["C", 0.166, 0.6678, 0.0145], ["C", 0.3351, 0.0004, 0.0135], ["C", 0.1723, 0.1696, 0.0144], ["C", 0.3345, 0.5004, 0.0142], ["C", 0.4982, 0.8318, 0.0129], ["C", 0.5004, 0.3351, 0.0126], ["C", 0.6676, 0.669, 0.0143], ["C", 0.8355, 0.0033, 0.0146], ["C", 0.6694, 0.1697, 0.0133], ["C", 0.832, 0.5011, 0.0137], ["C", 0.0022, 0.8364, 0.0147], ["C", 0.0037, 0.3357, 0.014], ["Si", 0.1668, 0.667, 0.0571], ["Si", 0.3334, 0.0, 0.0565], ["Si", 0.1682, 0.1674, 0.0569], ["Si", 0.3334, 0.4998, 0.0568], ["Si", 0.4992, 0.8326, 0.0565], ["Si", 0.4997, 0.3333, 0.0563], ["Si", 0.6665, 0.667, 0.057], ["Si", 0.8336, 0.0006, 0.057], ["Si", 0.6671, 0.1674, 0.0566], ["Si", 0.8326, 0.4997, 0.057], ["Si", 0.0006, 0.8339, 0.0571], ["Si", 0.0009, 0.3335, 0.0568], ["C", 0.1667, 0.5, 0.0711], ["C", 0.3333, 0.8333, 0.0711], ["C", 0.1667, 1.0, 0.0711], ["C", 0.3333, 0.3333, 0.0711], ["C", 0.5, 0.6667, 0.0711], ["C", 0.5, 0.1667, 0.0711], ["C", 0.6667, 0.5, 0.0711], ["C", 0.8333, 0.8333, 0.0711], ["C", 0.6667, 1.0, 0.0711], ["C", 0.8333, 0.3333, 0.0711], ["C", 0.0, 0.6667, 0.0711], ["C", 0.0, 0.1667, 0.0711], ["Si", 0.1667, 0.5, 0.114], ["Si", 0.3333, 0.8333, 0.114], ["Si", 0.1667, 1.0, 0.114], ["Si", 0.3333, 0.3333, 0.114], ["Si", 0.5, 0.6667, 0.114], ["Si", 0.5, 0.1667, 0.114], ["Si", 0.6667, 0.5, 0.114], ["Si", 0.8333, 0.8333, 0.114], ["Si", 0.6667, 1.0, 0.114], ["Si", 0.8333, 0.3333, 0.114], ["Si", 0.0, 0.6667, 0.114], ["Si", 0.0, 0.1667, 0.114], ["C", 0.1667, 0.6667, 0.1283], ["C", 0.3333, 0.0, 0.1283], ["C", 0.1667, 0.1667, 0.1283], ["C", 0.3333, 0.5, 0.1283], ["C", 0.5, 0.8333, 0.1283], ["C", 0.5, 0.3333, 0.1283], ["C", 0.6667, 0.6667, 0.1283], ["C", 0.8333, 0.0, 0.1283], ["C", 0.6667, 0.1667, 0.1283], ["C", 0.8333, 0.5, 0.1283], ["C", 0.0, 0.8333, 0.1283], ["C", 0.0, 0.3333, 0.1283], ["Si", 0.1667, 0.6667, 0.171], ["Si", 0.3333, 0.0, 0.171], ["Si", 0.1667, 0.1667, 0.171], ["Si", 0.3333, 0.5, 0.171], ["Si", 0.5, 0.8333, 0.171], ["Si", 0.5, 0.3333, 0.171], ["Si", 0.6667, 0.6667, 0.171], ["Si", 0.8333, 0.0, 0.171], ["Si", 0.6667, 0.1667, 0.171], ["Si", 0.8333, 0.5, 0.171], ["Si", 0.0, 0.8333, 0.171], ["Si", 0.0, 0.3333, 0.171], ["C", 1.0, 0.5, 0.1851], ["C", 0.1667, 0.8333, 0.1851], ["C", 0.0, 0.0, 0.1851], ["C", 0.1667, 0.3333, 0.1851], ["C", 0.3333, 0.6667, 0.1851], ["C", 0.3333, 0.1667, 0.1851], ["C", 0.5, 0.5, 0.1851], ["C", 0.6667, 0.8333, 0.1851], ["C", 0.5, 1.0, 0.1851], ["C", 0.6667, 0.3333, 0.1851], ["C", 0.8333, 0.6667, 0.1851], ["C", 0.8333, 0.1667, 0.1851], ["Si", 1.0, 0.5, 0.228], ["Si", 0.1667, 0.8333, 0.228], ["Si", 0.0, 0.0, 0.228], ["Si", 0.1667, 0.3333, 0.228], ["Si", 0.3333, 0.6667, 0.228], ["Si", 0.3333, 0.1667, 0.228], ["Si", 0.5, 0.5, 0.228], ["Si", 0.6667, 0.8333, 0.228], ["Si", 0.5, 1.0, 0.228], ["Si", 0.6667, 0.3333, 0.228], ["Si", 0.8333, 0.6667, 0.228], ["Si", 0.8333, 0.1667, 0.228], ["C", 0.1667, 0.6667, 0.2422], ["C", 0.3333, 0.0, 0.2422], ["C", 0.1667, 0.1667, 0.2422], ["C", 0.3333, 0.5, 0.2422], ["C", 0.5, 0.8333, 0.2422], ["C", 0.5, 0.3333, 0.2422], ["C", 0.6667, 0.6667, 0.2422], ["C", 0.8333, 0.0, 0.2422], ["C", 0.6667, 0.1667, 0.2422], ["C", 0.8333, 0.5, 0.2422], ["C", 0.0, 0.8333, 0.2422], ["C", 0.0, 0.3333, 0.2422], ["H", 0.1667, 0.6667, 0.2665], ["H", 0.3333, 0.0, 0.2665], ["H", 0.1667, 0.1667, 0.2665], ["H", 0.3333, 0.5, 0.2665], ["H", 0.5, 0.8333, 0.2665], ["H", 0.5, 0.3333, 0.2665], ["H", 0.6667, 0.6667, 0.2665], ["H", 0.8333, 0.0, 0.2665], ["H", 0.6667, 0.1667, 0.2665], ["H", 0.8333, 0.5, 0.2665], ["H", 0.0, 0.8333, 0.2665], ["H", 0.0, 0.3333, 0.2665], ["O", 0.1862, 0.8355, 0.6579], ["Tm", 0.933, 0.8864, 0.8054], ["Tm", 0.7877, 0.9585, 0.8696], ["O", 0.8445, 0.1772, 0.9626], ["Tm", 0.0748, 0.0668, 0.7428], ["O", 0.6472, 0.8106, 0.6574], ["O", 0.5062, 0.9909, 0.7788], ["O", 0.1799, 0.5495, 0.7559], ["O", 0.4911, 0.467, 0.7752], ["Tm", 0.1208, 0.4548, 0.9359], ["O", 0.7172, 0.0904, 0.8884], ["O", 0.4188, 0.8311, 0.9118], ["O", 0.4767, 0.4943, 0.6581], ["O", 0.4475, 0.6837, 0.7677], ["Tm", 0.5992, 0.1536, 0.8595], ["Tm", 0.8421, 0.5239, 0.935], ["O", 0.9914, 0.5587, 0.7186], ["Tm", 0.843, 0.8523, 0.686], ["O", 0.51, 0.1761, 0.9054], ["O", 0.3797, 0.5034, 0.7148], ["O", 0.4208, 0.7669, 0.7034], ["Tm", 0.3242, 0.9986, 0.8039], ["O", 0.22, 0.7816, 0.7845], ["Tm", 0.6345, 0.2248, 0.7567], ["O", 0.686, 0.4368, 0.7376], ["O", 0.9908, 0.5076, 0.6586], ["O", 0.6769, 0.8391, 0.9633], ["O", 0.854, 0.6488, 0.7857], ["O", 0.6509, 0.6835, 0.7081], ["Ta", 0.909, 0.1871, 0.8108], ["O", 0.1599, 0.5089, 0.8855], ["Tm", 0.3847, 0.8312, 0.7464], ["O", 0.0046, 0.002, 0.6579], ["O", 0.7215, 0.0739, 0.8258], ["O", 0.7888, 0.2695, 0.7124], ["O", 0.512, 0.477, 0.8438], ["Ta", 0.0274, 0.8159, 0.8707], ["O", 0.6651, 0.5107, 0.9047], ["O", 0.9554, 0.6284, 0.8944], ["O", 0.8918, 0.3718, 0.9092], ["O", 0.4259, 0.5342, 0.8953], ["Tm", 0.6579, 0.4601, 0.8122], ["Ta", 0.4903, 0.6565, 0.6849], ["O", 0.9712, 0.9305, 0.8934], ["Tm", 0.6889, 0.1585, 0.932], ["O", 0.0136, 0.018, 0.9649], ["Tm", 0.3307, 0.9636, 0.9328], ["Tm", 0.4943, 0.7052, 0.9341], ["O", 0.3299, 0.6478, 0.8314], ["O", 0.224, 0.4037, 0.7996], ["O", 0.1171, 0.9183, 0.8357], ["O", 0.1283, 0.9686, 0.7766], ["Tm", 0.8664, 0.8621, 0.9387], ["O", 0.3317, 0.6465, 0.6554], ["Tm", 0.3354, 0.0171, 0.6884], ["Ta", 0.6857, 0.0944, 0.6893], ["O", 0.1654, 0.8322, 0.9626], ["Tm", 0.2875, 0.4528, 0.85], ["O", 0.8278, 0.6635, 0.6601], ["Tm", 0.687, 0.652, 0.7544], ["Ta", 0.3246, 0.4747, 0.7612], ["O", 0.6625, 0.3204, 0.6587], ["Tm", 0.3104, 0.7676, 0.8707], ["Tm", 0.9913, 0.3673, 0.7374], ["O", 0.5971, 0.7746, 0.8528], ["O", 0.7635, 0.9959, 0.7077], ["O", 0.5145, 0.008, 0.6587], ["O", 0.5135, 0.0097, 0.9623], ["O", 0.6903, 0.7822, 0.9051], ["O", 0.0723, 0.6482, 0.8459], ["O", 0.7152, 0.8044, 0.7913], ["O", 0.2165, 0.8335, 0.7194], ["Tm", 0.2888, 0.3045, 0.6873], ["O", 0.5383, 0.2369, 0.8031], ["O", 0.1561, 0.33, 0.6575], ["Tm", 0.1724, 0.6643, 0.6851], ["O", 0.9438, 0.0921, 0.7792], ["O", 0.4245, 0.9544, 0.8422], ["O", 0.995, 0.5052, 0.9641], ["O", 0.3054, 0.6375, 0.9623], ["O", 0.923, 0.8362, 0.7308], ["Tm", 0.5464, 0.8333, 0.8086], ["O", 0.1552, 0.3017, 0.7376], ["O", 0.8158, 0.1569, 0.6563], ["O", 0.9624, 0.0749, 0.837], ["O", 0.2562, 0.1273, 0.7152], ["O", 0.8163, 0.7161, 0.853], ["O", 0.7732, 0.3878, 0.8497], ["O", 0.3366, 0.1735, 0.6568], ["O", 0.6641, 0.3391, 0.9599], ["O", 0.3454, 0.1615, 0.9608], ["Ta", 0.6213, 0.6198, 0.8755], ["O", 0.8391, 0.6807, 0.9637], ["Tm", 0.7911, 0.4739, 0.6919], ["Tm", 0.4806, 0.3416, 0.9321], ["Tm", 0.0405, 0.739, 0.7513], ["O", 0.2032, 0.8765, 0.8915], ["O", 0.5032, 0.5134, 0.9617], ["O", 0.869, 0.3063, 0.7791], ["Ta", 0.9589, 0.4705, 0.8699], ["Tm", 0.1413, 0.5721, 0.804], ["O", 0.1749, 0.3335, 0.9623], ["O", 0.5229, 0.0651, 0.7184], ["O", 0.0172, 0.3677, 0.8372]]}, "definitions": "The barrier for holes is the channel's valence edge less the insulator's, and that for electrons is the insulator's conduction edge less the channel's. By our own rule, the glass's valence edge passes over one filled level for every 20 anions, which in oxides usually puts it 0.2 to 0.7 eV under the highest, and with nitrogen can put it further. Its conduction edge passes over up to as many empty levels that are spread over fewer than ten atoms.", "run_times": ["r²SCAN and HSE06 on the channel's crystal in our DFT code (8 atoms): 8 s on 16 vCPUs (Intel Xeon).", "melt, quench and vibrations of the glass with PET-MAD, 6 runs (97 atoms): 732 to 1,465 s each on 4 vCPUs (AMD EPYC, Intel Xeon).", "r²SCAN relaxation of the glass in our DFT code, 6 runs (97 atoms): 130 to 481 s each on 16 vCPUs (AMD EPYC, Intel Xeon).", "levels of the glass in our DFT code, once with HSE06 and twice with dielectric-dependent PBE0, 6 runs (97 atoms): 181 to 296 s each on 16 vCPUs (AMD EPYC).", "melt and quench of the insulator on the channel with PET-MAD, 10 runs (272 atoms): 606 to 1,728 s each on 16 vCPUs (AMD EPYC, Intel Xeon).", "r²SCAN relaxation of the stack in our DFT code, 10 runs (368 atoms): 291 to 757 s each on 16 vCPUs (Intel Xeon)."]}